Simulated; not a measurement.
{"formula": "AgAu4Sn", "space_group": "C2/m", "property": "Bader charges", "method": {"name": "r²SCAN, with Bader's analysis of the density", "program": "our DFT code", "known_error": "In our tests on over 100 crystals, our DFT code's and VASP's mean charges of an element differed by 0.01 e in the median, and by about 0.3 e at most, in perchlorates, where our DFT code's match a calculation with all the electrons."}, "notes": ["A Bader charge is not an oxidation state: in a salt it's usually smaller, and in an alloy it also counts how the atoms share the space.", "Our own script averages the atoms' charges, and gives any maximum of the density on a bond between two like atoms of a non-metal or metalloid to those atoms.", "Electrons between the atoms, as in an electride, count as an atom's unless the density has a maximum there.", "The values leave out spin–orbit coupling."], "values": {"mean_charges_e": {"Ag": 0.24, "Au": -0.26, "Sn": 0.79}, "mean_basin_volumes_Å3": {"Ag": 15.8, "Au": 19.4, "Sn": 17.4}}, "structure": {"cell": {"a": 9.446, "b": 4.046, "c": 6.123, "beta": 108.97}, "sites": [["Ag", "2a", 0, 0, 0], ["Au", "4i", 0.3353, 0, 0.1601], ["Au", "4i", 0.332, 0, 0.6753], ["Sn", "2c", 0, 0, 0.5]], "relaxed_in": "r²SCAN", "starting_structure": "a calculated one from the Alexandria database"}, "ground_state": {"method": "r²SCAN", "program": "our DFT code", "energy_above_hull_meV_per_atom": 61, "magnetic_order": "none"}, "notes_on_the_results": {"notes": ["The remaining notes are on the crystal's structure and ground state.", "Another structure of this formula, one from Alexandria in space group C2/m too but with its atoms arranged differently, lies 7 meV per atom below the crystal."]}, "run_times": {"this_property": ["Our DFT code, r²SCAN single point with Bader charges (6 atoms, 864 k-points): 89 s on 4 vCPUs (Intel Xeon)."]}}